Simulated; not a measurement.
{"formula": "Ba8PtAg2", "space_group": "C2/m", "property": "Bader charges", "method": {"name": "r²SCAN, with Bader's analysis of the density", "program": "our DFT code", "known_error": "In our tests on over 100 crystals, our DFT code's and VASP's mean charges of an element differed by 0.01 e in the median, and by about 0.3 e at most, in perchlorates, where our DFT code's match a calculation with all the electrons."}, "notes": ["Sites are numbered by element in the order of the structure's list, and are given only where an element's atoms differ by 0.05 e or more.", "A Bader charge is not an oxidation state: in a salt it's usually smaller, and in an alloy it also counts how the atoms share the space.", "Our own script averages the atoms' charges, and gives any maximum of the density on a bond between two like atoms of a non-metal or metalloid to those atoms.", "Electrons between the atoms, as in an electride, count as an atom's unless the density has a maximum there.", "The values leave out spin–orbit coupling."], "structure": {"cell": {"a": 14.268, "b": 10.336, "c": 7.967, "beta": 108.57}, "sites": [["Ba", "4i", 0.1313, 0, 0.7538], ["Ba", "4i", 0.4218, 0, 0.2331], ["Ba", "8j", 0.142, 0.2039, 0.2434], ["Pt", "2a", 0, 0, 0], ["Ag", "4i", 0.3139, 0, 0.5523]], "relaxed_in": "r²SCAN", "starting_structure": "a calculated one from the Alexandria database"}, "values": {"mean_charges_e": {"Ba": 0.7, "Pt": -2.12, "Ag": -1.73}, "charges_of_unlike_sites_e": {"Ba1": 0.55, "Ba2": 0.65, "Ba3": 0.8}, "mean_basin_volumes_Å3": {"Ba": 49.3, "Pt": 50.3, "Ag": 56.1}}, "ground_state": {"method": "r²SCAN", "program": "our DFT code", "energy_above_hull_meV_per_atom": 29, "magnetic_order": "none"}, "run_times": {"this_property": ["Our DFT code, r²SCAN single point with Bader charges (11 atoms, 175 k-points): 22 s on 16 vCPUs (AMD EPYC)."]}}